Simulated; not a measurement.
{"formula": "MgVO(AsO4)", "space_group": "P2_12_12_1", "property": "lattice thermal conductivity", "of": {"temperature_K": 600}, "method": {"name": "the phonons' Boltzmann equation with three-phonon, four-phonon and isotope scattering but none by spins, and wave-like tunnelling between branches, on forces from r²SCAN", "program": "The DFT code, phono3py 4.13 and FourPhonon 1.3, with our own scripts for the force constants", "known_error": "In our test of r²SCAN near 300 K on 7 crystals with such strongly damped phonons, it was typically a factor of 1.4 from the measured value, and mostly too low. None of those was a metal or a magnet, or held hydrogen."}, "notes": ["The crystal is taken as perfectly ordered, and any mixing of its elements on one kind of site, as in a solid solution, would usually lower the conductivity, and greatly if their masses differ widely.", "The conductivity is a mean over directions, for the perfect lattice as it is at 0 K, whether or not that survives to this temperature.", "The force constants were fitted to the forces in 36 randomly displaced supercells, with Born charges found by perturbation theory with PBEsol+U, on the crystal as relaxed in that, with a U of 2.4 eV on V.", "The strongest bonds set the cubic forces' share, which says little of a loosely held atom.", "The carriers' medians are weighted by the heat that each mode carries, and that of the free path needn't be the product of the other two. These medians follow whichever modes still carry the heat, so more scattering can raise them.", "Branches are counted from the lowest at each wavevector.", "The phonons' mesh has 175 wavevectors, and a listed mode's share of the heat is that of all its equivalent wavevectors together. The modes nearest Γ also stand for the longer waves that the mesh misses, so their shares, and those of the lowest frequencies, depend on the mesh. The four-phonon rates are sampled at random, so the lifetime and share of a mode that is scattered mostly that way can be far off.", "Tunnelling between branches is in the conductivity, and is left out of the shares of the heat and of the medians.", "An element's sites are numbered in the order in which the structure lists them.", "The heat capacity and the diffusivity too are the vibrations' alone.", "Wavevectors q are in the reciprocal axes of the conventional cell.", "The remaining notes are on the crystal's structure and ground state.", "r²SCAN can choose the wrong magnetic order, or give one to a crystal that really has none."], "caution": "Some of these results are doubtful; see the notes after them.", "values": {"conductivity_W_per_m_K": 1.3, "conductivity_by_axis_W_per_m_K": {"a": 1.1, "b": 1.1, "c": 1.6}, "isotopically_pure_conductivity_W_per_m_K": 1.3, "conductivity_in_100_nm_grains_W_per_m_K": 1.2, "conductivity_by_axis_within_one_100_nm_grain_W_per_m_K": {"a": 1.1, "b": 1.1, "c": 1.5}, "frequency_below_which_heat_is_carried_in_100_nm_grains_cm-1": {"50%": 77, "90%": 382}, "percent_of_heat_by_the_lowest_three_branches_in_100_nm_grains": 47, "lattice_thermal_diffusivity_mm2_per_s": 0.43, "isochoric_heat_capacity_MJ_per_m3_K": 2.96, "heat_carriers": {"median_free_path_nm": 1.3, "median_speed_km_per_s": 2.0, "median_lifetime_ps": 0.73, "percent_of_heat_capacity_that_carries_half_the_heat": 2.2}, "frequency_below_which_heat_is_carried_cm-1": {"50%": 71, "90%": 366}, "percent_of_heat_by_frequency_cm-1": {"0 to 100": 62, "100 to 200": 15, "200 to 300": 8, "300 to 400": 5, "400 to 500": 3, "500 to 600": 2, "over 600": 3}, "percent_of_heat_by_branch": {"1": 11, "2": 23, "3": 16, "4": 4, "5": 3, "6": 4, "7 to 96": 40}, "modes_that_carry_the_most_heat": [{"branch": 2, "at": "q = (0, 1/5, 0)", "equivalent_wavevectors": 2, "frequency_cm-1": 29, "speed_km_per_s": 3.5, "lifetime_ps": 10, "percent_of_heat": 6.1}, {"branch": 2, "at": "q = (1/7, 0, 0)", "equivalent_wavevectors": 2, "frequency_cm-1": 27, "speed_km_per_s": 3.3, "lifetime_ps": 6.0, "percent_of_heat": 3.0}, {"branch": 3, "at": "q = (0, 1/5, 0)", "equivalent_wavevectors": 2, "frequency_cm-1": 38, "speed_km_per_s": 4.4, "lifetime_ps": 3.2, "percent_of_heat": 3.0}, {"branch": 2, "at": "q = (1/7, 1/5, 1/5)", "equivalent_wavevectors": 8, "frequency_cm-1": 42, "speed_km_per_s": 3.0, "lifetime_ps": 2.2, "percent_of_heat": 2.9}, {"branch": 1, "at": "q = (0, 0, 1/5)", "equivalent_wavevectors": 2, "frequency_cm-1": 26, "speed_km_per_s": 2.9, "lifetime_ps": 5.1, "percent_of_heat": 2.1}, {"branch": 2, "at": "q = (1/7, 1/5, 0)", "equivalent_wavevectors": 4, "frequency_cm-1": 37, "speed_km_per_s": 2.8, "lifetime_ps": 3.3, "percent_of_heat": 2.1}, {"branch": 2, "at": "q = (0, 0, 1/5)", "equivalent_wavevectors": 2, "frequency_cm-1": 29, "speed_km_per_s": 3.4, "lifetime_ps": 3.4, "percent_of_heat": 1.9}, {"branch": 3, "at": "q = (1/7, 0, 0)", "equivalent_wavevectors": 2, "frequency_cm-1": 37, "speed_km_per_s": 3.5, "lifetime_ps": 2.5, "percent_of_heat": 1.5}], "heat_capacity_weighted_anharmonic_linewidth_percent_of_frequency": 7.9, "cubic_forces_at_classical_thermal_displacements_percent_of_harmonic": 23, "four_phonon_percent_of_heat_carrying_phonons_scattering": 29, "tunnelling_percent_of_conductivity": 65}, "structure": {"cell": {"a": 6.031, "b": 8.139, "c": 8.254}, "sites": [["Mg", "4a", 0.1242, 0.162, 0.3217], ["V", "4a", 0.2417, 0.7566, 0.4915], ["As", "4a", -0.0014, 0.076, 0.6909], ["O", "4a", -0.0009, 0.1507, 0.1058], ["O", "4a", 0.011, 0.3824, 0.8862], ["O", "4a", 0.0256, 0.2109, 0.5403], ["O", "4a", 0.2381, 0.6257, 0.7112], ["O", "4a", 0.2207, 0.0649, 0.8196]], "relaxed_in": "r²SCAN", "starting_structure": "a calculated one from the Materials Project"}, "ground_state": {"method": "r²SCAN", "program": "dft", "energy_above_hull_meV_per_atom": 167, "magnetic_order": "antiferromagnetic"}, "notes_on_the_results": {"notes": ["The forces are those of the antiferromagnetic state that was calculated, at 0 K. Its spins then have less symmetry than the crystal, so the fit averages the force constants over their domains, and misses the harmonic forces by 1.0%. Heat that the spins carry is left out, and so is their scattering of phonons. That scattering would lower the lattice's part, above all where the spins are disordered. In our test at 300 K, MnF₂, MnO and MnTe, and NiO and Fe₂O₃ with a U, came out at 0.7 to 1.4 times their measured conductivities, but Cr₂O₃ at 3.4 times.", "The conductivity would be 19% higher without four-phonon scattering, and unchanged in the relaxation-time approximation.", "Our own correction for the longest sound waves, which phono3py's mesh samples poorly, gives 4% of the conductivity.", "The grains' walls are taken to scatter every phonon. The conductivity in grains includes 0.82 W/(m K) of tunnelling, which was calculated again with the walls' scattering added to the modes' widths. The values by axis within one grain include tunnelling.", "Tunnelling isn't calculated again for the mean values without four-phonon scattering and with one isotope of each element, but is held at 0.82 W/(m K).", "By the fitted force constants, the lowest optical mode at Γ is 50 cm⁻¹, with 71% of its kinetic energy on O (47% on O3 and 10% on O5) and 19% on Mg; and the lowest mode of the waves that double the cell, at q = (1/2, 0, 0), is 15 cm⁻¹, with 40% of its kinetic energy on O (13% on O4 and 11% on O3), 32% on As and 21% on Mg. Under 40 cm⁻¹ the fit can be off by tens of cm⁻¹, and can hide a weak instability. A mode can be low because its atoms are heavy, so these shares needn't show which atom is held most loosely. But a separate calculation by frozen waves gave 31 cm⁻¹ for the lowest mode of the waves that double the cell. So at least one of the two calculations is off there, and the conductivity may be too.", "At 600 K its phonons are strongly damped. Heat then also shifts their frequencies, which is left out, and can change the value by a third or more.", "A separate calculation of its harmonic spectrum, by frozen waves, found no imaginary mode at its own wavevectors.", "The remaining notes are on the crystal's structure and ground state.", "In its magnetic order, a distortion shifts atoms by up to 0.03 Å, which is averaged out in the structure that is given.", "Without a U, the gap in r²SCAN of a compound with moments on an open d shell can be several times too narrow."]}, "run_times": {"this_property": ["Drawing of randomly displaced supercells: 8 s on 4 vCPUs (Intel Xeon).", "r²SCAN single point, 40 runs (spin-polarised): from 2.2 min (192 atoms, 4 k-points) to 23 min (320 atoms, 2×2×2 k-mesh) on 16 vCPUs, summing to 4.0 h.", "PBEsol+U single point, 3 runs (64 atoms, spin-polarised): from 23 s to 44 s (both of those: 18 k-points) on 16 vCPUs, summing to 1.8 min.", "PBEsol+U search for the lowest filling of the orbitals (64 atoms, 6 k-points, spin-polarised, light settings): 4.1 min on 16 vCPUs (AMD EPYC).", "PBEsol+U relaxation (64 atoms, 18 k-points, spin-polarised, 7 steps): 59 s on 16 vCPUs (AMD EPYC).", "PBEsol+U single point with band energies, 3 runs (64 atoms, 54 k-points, spin-polarised): from 62 s (bands at 19 k-points) to 76 s (bands at 27 k-points) on 16 vCPUs, summing to 3.4 min.", "PBEsol+U DFPT permittivity and Born charges with their ground state (64 atoms, 24 k-points, further k-points of its own for the field's response, spin-polarised): 5.6 min on 16 vCPUs (Intel Xeon).", "phono3py and FourPhonon, phonon Boltzmann transport with three-phonon scattering and randomly sampled four-phonon processes, after a fit of force constants to given forces (32 atoms, 175 three-phonon q-points): 16 min on 16 vCPUs (AMD EPYC).", "Together these used 72 vCPU-hours."]}}